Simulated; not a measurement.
{"formula": "Cs3SrMn2Cl9", "space_group": "P-3m1", "property": "magnetic ground state among collinear orders", "method": {"name": "r²SCAN+U+rVV10 (U = 1.7 eV on Mn)", "program": "dft", "known_error": "On oxides and halides with a U in our tests, it told rightly whether a magnet has a net moment or is an antiferromagnet in 158 of 184, missed measured ordered moments by 0.3 μB on average, and gave an order to 10 of 11 that really have none. Its competing phases and elements may have used any of our builds. Put on one zero, their energies agreed within 0.13 meV per atom in nine of ten, but about one magnetic run in fifty ended in another state."}, "notes": ["The moments are spins alone, and a site's is that within a sphere whose radius is about 0.4 of its atom's shortest bond.", "In our tests on five chlorides and bromides, the gap in r²SCAN with a U was up to 1.5 eV too narrow."], "caution": "Some of these results are doubtful; see the notes after them.", "structure": {"cell": {"a": 7.417, "c": 9.138}, "sites": [["Cs", "1a", 0, 0, 0], ["Cs", "2d", "1/3", "2/3", 0.3273], ["Sr", "1b", 0, 0, 0.5], ["Mn", "2d", "1/3", "2/3", 0.8456], ["Cl", "3e", 0.5, 0, 0], ["Cl", "6i", 0.1758, 0.8242, 0.682]], "relaxed_in": "r²SCAN+U+rVV10 (U = 1.7 eV on Mn)", "starting_structure": "a calculated one from the Alexandria database"}, "values": {"magnetic_order": "antiferromagnetic", "kind_of_order_is_decided_in_this_method": true, "net_moment_μB_per_formula_unit": 0.0, "site_moments_μB": {"Mn": [4.47, -4.47]}, "list_of_orders": [{"order": "the ground state's order (spins opposed in all of the Mn–Mn pairs at 5.13 Å and all at 7.63 Å)", "energy_meV_per_magnetic_atom": -15.5}, {"order": "spins opposed in all of the Mn–Mn pairs at 5.13 Å and none at 7.63 Å", "energy_meV_per_magnetic_atom": -15.2}, {"order": "spins opposed in 2/3 of the Mn–Mn pairs at 5.13 Å and 1/3 at 7.63 Å", "energy_meV_per_magnetic_atom": -10.8}, {"order": "spins opposed in 2/3 of the Mn–Mn pairs at 5.13 Å and 2/3 at 7.63 Å", "energy_meV_per_magnetic_atom": -10.6}, {"order": "parallel spins", "energy_meV_per_magnetic_atom": 0}]}, "ground_state": {"method": "r²SCAN+U+rVV10", "program": "dft", "energy_above_hull_meV_per_atom": 13}, "notes_on_the_results": {"notes": ["By their coarse meshes of k-points, the list's energies can be several meV off.", "Spins are opposed in all of the Mn–Mn pairs at 5.13 Å and in none at 7.42 Å. The spins form alternating (001) layers, 2.8 to 6.3 Å apart. The pairs that Cl bridges at over 140° are Mn–Cl–Mn at 5.13 Å (180°), all opposed.", "This is the lowest state found from eight collinear starts. The list's distances and energies, per Mn, are from rougher runs with fewer k-points, on the structure relaxed from parallel spins. With the full k-points, and relaxed only where that promised a gain, this state lies 15.4 meV per Mn below parallel spins. Relaxing this order promised next to no gain, so its structure is the one to which the parallel start relaxed. The list leaves out further states, from −5.8 up."]}}